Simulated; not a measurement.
{"formula": "Ti2CS", "space_group": "P6_3/mmc", "property": "relaxed structure and ground state", "method": {"name": "PBE0", "program": "dft", "in_general": "The crystal is relaxed with density functional theory in a plane-wave PAW code, using PBE0, a hybrid functional with a quarter of exact exchange, with spin. DFT starts from a learned potential's guess (PET-MAD or PET-OMat) where that lies near the starting structure, and from the starting structure too where the guess goes far. A few collinear magnetic orders are tried wherever a moment survives, and the relaxation keeps the starting symmetry unless such an order lowers it. All this is at 0 K, for perfectly ordered crystals, without zero-point energy, spin–orbit coupling, a Hubbard U or long-range dispersion forces. Here r²SCAN relaxes each crystal first and searches its magnetic orders. PBE0 then relaxes it again on a coarser k-mesh, and its energy is corrected to the usual mesh by the change that r²SCAN shows between the two. In HSE06, where we tested it, that leaves an error of about 2 meV per atom in an insulator, and up to 20 in a metal. Where both functionals give a crystal no moments and a gap of over 0.15 eV, and r²SCAN shows that the coarser mesh displaces its structure, that is corrected in the same way."}, "notes": ["PBE0 began from r²SCAN's result, and ran on a coarser k-mesh. Its energy is corrected to the usual mesh by the change that r²SCAN shows between the two, which in a metal leaves it uncertain by 5 to 20 meV per atom."], "values": {"volume_Å3_per_atom": 12.19, "density_g_per_cm3": 4.76, "band_gap_eV": 0.0, "magnetic_order": "none"}, "structure": {"cell": {"a": 3.176, "c": 11.165}, "sites": [["Ti", "4f", "1/3", "2/3", 0.5989], ["C", "2a", 0, 0, 0], ["S", "2c", "1/3", "2/3", 0.25]], "relaxed_in": "PBE0", "starting_structure": "a measured one from the Crystallography Open Database", "before_relaxation": {"space_group": "P6_3/mmc", "cell": {"a": 3.21, "c": 11.2}, "sites": [["Ti", "4f", "1/3", "2/3", 0.599], ["C", "2a", 0, 0, 0], ["S", "2c", "1/3", "2/3", 0.25]]}}, "measured": ["Measured at an unlisted temperature: a = 3.210 Å and c = 11.200 Å (Wyckoff, Crystal Structures, volume 1, 1963; COD 9008971). The relaxed volume is 2.4% smaller. In the measured cell, the relaxed fractional coordinates put every atom within 0.01 Å of its measured place."], "notes_on_the_results": {"notes": ["Relaxed Ti₂CS: space group P6_3/mmc, 8 atoms in the primitive cell, 12.19 Å³ per atom, 4.76 g/cm³", "Neighbours: Ti has 3 C at 2.14 Å, 3 S at 2.49 Å and 10 Ti (3 at 2.87, 6 at 3.18 and 1 at 3.37 Å) [TiC₃S₃ octahedron, angles 79 to 96°]. C has 6 Ti at 2.14 Å. S has 6 Ti at 2.49 Å.", "Formation energy: −1.397 eV per atom, from ω-Ti (space group P6/mmm; PBE0 puts this form 12 meV per atom lower than hcp Ti), graphite (space group P6_3/mmc) and orthorhombic S₈ (space group Fddd).", "Magnetism: no moments. No lower state with moments came from a search in r²SCAN, or from a start with high spins in PBE0.", "r²SCAN had relaxed the crystal to 12.46 Å³ per atom.", "Band gap (PBE0): none, so it is a metal."]}, "run_times": {"this_calculation": ["r²SCAN single point, 7 runs (8 atoms): from 7 s (192 k-points) to 18 s (484 k-points, spin-polarised, light settings) on 4 vCPUs (Intel Xeon), summing to 90 s.", "r²SCAN relaxation (8 atoms, 576 k-points, 6 steps): 28 s on 4 vCPUs (Intel Xeon).", "PBE0 single point, 4 runs (8 atoms, 192 k-points): from 35 s to 78 s (spin-polarised) on 16 vCPUs, summing to 3.3 min.", "PBEsol+U single point (8 atoms, 50 k-points, spin-polarised): 11 s on 4 vCPUs (Intel Xeon).", "PBE0 relaxation (8 atoms, 192 k-points, 6 steps): 2.5 min on 16 vCPUs (Intel Xeon).", "Together these used 1.7 vCPU-hours."]}}